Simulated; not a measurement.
{"subject": "Segregation of Zr to the coincidence interface of Cu(111) with Al-terminated wurtzite AlN(0001)", "series": ["Guests at the coincidence interface of Cu(111) with Al-terminated wurtzite AlN(0001), in which the guest changes", "Zr at the interfaces of Cu (fcc), in which the other material or the faces that meet changes"], "method": "Plane-wave PAW r²SCAN, at a cutoff of 510 eV, with no spin–orbit coupling, zero-point energy or entropy. The periodic cell has 163 sites and one guest for every 0.72 nm² of the interface, 9.1 Å from its images. Its size is fixed, and its second interface, whose atoms are held, is 14.5 Å away across the Cu. The learned potential PET-MAD proposed forms at the interface from 25 starts. r²SCAN relaxed 8 of those forms, mostly the likeliest to be lowest. The perfect crystal, in a cell of 108 sites, was searched likewise. The starts had the guest both on sites and in holes, and an atom that it replaces goes to the perfect crystal. A guest beside a vacancy wasn't tried, and a large one may lie lower there. Nor was it tried on the sites of the AlN or inside that, where it may lie lower. Relaxations ran to 0.015 eV/Å, looser than the program's default, on 6 k-points with a Gaussian smearing of 0.25 eV. Each energy is a single point on 34 k-points, at a smearing of 0.15 eV, with a search for lower electronic states, extrapolated to no smearing. In those the program solves a few k-points and interpolates to the rest, which isn't its default, and the search's trials take a coarser mesh. The other cells' meshes are about as dense. The other methods are such single points on r²SCAN's lowest structures, scaled to their own volume of Cu: PBEsol (480 eV, lengths × 0.9964) and RPBE (480 eV, lengths × 1.0269). Neighbours are an element's atoms up to 1.25 times as far as its nearest. A Bader charge is left out where the program warned that the basins are ill-defined. A segregation energy is a form's energy less that of the guest's lowest form in the perfect crystal, so a negative one means that the interface binds it. Whether the guest would dissolve or precipitate isn't tested.", "known_errors": "In our tests on 6 cases at interfaces, twice the area moved the lowest segregation energy by 0.04 eV on average (8% of the mean size, and at most 0.11 eV), and the change in the work of separation by 0.07 eV on average (8% of the mean size, and at most 0.18 eV). Harder searches on other potentials found a form over 0.05 eV lower, in the bulk or at the interface, in none of 20 random cases, and on the faces in 4 of 20. None of those tests had a compound wire or SiO2. ", "lab_check": "Too few measurements could be compared to pass or fail our segregation energies at interfaces. Against the only one, a loosely measured enthalpy at Al's interface with Al₂O₃, r²SCAN bound the guest too weakly, by 57% of the measured size.", "clean_interface": {"method": "r²SCAN", "surface_cells_of_wire_and_partner": [13, 9], "angle_between_their_shortest_lattice_vectors_deg": 13.9, "wire_strain_percent": 0, "partner_principal_strains_percent": [-2.2, -2.2], "wire_thickness_A": 14.5, "partner_thickness_A": 10.4, "wire_atoms_in_a_full_layer": 13, "wire_atoms_added_at_the_interface": 0, "wires_outer_layers": [{"atoms": 13, "spacing_from_the_partners_first_layer_A": 2.35}], "pairs_across_the_interface": {"Cu-Al": {"shortest_A": 2.49, "within_3.04_A": {"pairs_per_nm2": 26.4, "mean_A": 2.69}}, "Cu-N": {"shortest_A": 2.97}}, "work_of_separation_J_m2": 3.15, "work_of_parting_one_layer_within_the_wire_J_m2": 2.78, "found_by": "learned potentials' searches over translations and the number of the wire's atoms, with the lowest forms relaxed in r²SCAN. The orientation and termination were chosen, and the interface was kept sharp."}, "in_the_perfect_crystal": [{"form": "in place of Cu", "r²SCAN": {"site_without_the_guest": {"neighbours": "12 Cu at a mean 2.53 Å", "Voronoi_volume_A3": 11.4}, "guest_to_neighbours_A": {"Cu": [2.63, 2.63, 2.63, 2.63, 2.63, 2.63, 2.63, 2.63, 2.63, 2.63, 2.63, 2.63]}, "guest_Voronoi_volume_A3": 12.9, "largest_move_of_the_host_A": 0.11, "guest_Bader_charge_e": 1.51, "guest_Hirshfeld_moment_muB": 0.0}, "PBEsol": {"guest_Hirshfeld_moment_muB": 0.0}, "RPBE": {"guest_Hirshfeld_moment_muB": 0.0}}], "at_the_interface": [{"form": "in place of Cu, 1.1 Å from the plane", "such_places_per_nm2": 4.17, "r²SCAN": {"site_without_the_guest": {"neighbours": "9 Cu at a mean 2.55 Å, 3 Al at a mean 2.90 Å and 1 N at a mean 2.97 Å", "Voronoi_volume_A3": 12.8}, "guest_to_neighbours_A": {"Cu": [2.61, 2.61, 2.63, 2.64, 2.65, 2.66, 2.66, 2.69, 2.69], "N": [2.79], "Al": [2.89, 2.93, 3.05]}, "guest_Voronoi_volume_A3": 14.0, "largest_move_of_the_host_A": 0.29, "guest_Hirshfeld_moment_muB": 0.0, "segregation_energy_eV": -0.48}, "PBEsol": {"guest_Hirshfeld_moment_muB": 0.0}, "RPBE": {"guest_Hirshfeld_moment_muB": 0.0}}, {"form": "in place of Cu, 3.2 Å from the plane", "such_places_per_nm2": 1.39, "r²SCAN": {"site_without_the_guest": {"neighbours": "12 Cu at a mean 2.55 Å", "Voronoi_volume_A3": 11.7}, "guest_to_neighbours_A": {"Cu": [2.62, 2.62, 2.63, 2.63, 2.63, 2.63, 2.65, 2.66, 2.66, 2.72, 2.72, 2.72]}, "guest_Voronoi_volume_A3": 13.2, "largest_move_of_the_host_A": 0.2, "guest_Bader_charge_e": 1.52, "guest_Hirshfeld_moment_muB": 0.0, "segregation_energy_eV": -0.35}}, {"form": "in place of Cu, 1.2 Å from the plane", "such_places_per_nm2": 4.17, "r²SCAN": {"site_without_the_guest": {"neighbours": "9 Cu at a mean 2.53 Å, 1 Al at a mean 2.54 Å and 3 N at a mean 3.60 Å", "Voronoi_volume_A3": 12.6}, "guest_off_that_site_A": 0.46, "guest_to_neighbours_A": {"Cu": [2.58, 2.59, 2.63, 2.63, 2.64, 2.66, 2.69, 2.7, 2.73], "N": [2.82], "Al": [2.83, 3.01, 3.11]}, "guest_Voronoi_volume_A3": 14.1, "largest_move_of_the_host_A": 0.49, "guest_Hirshfeld_moment_muB": 0.0, "segregation_energy_eV": -0.24}}, {"form": "in place of Cu, 3.2 Å from the plane", "such_places_per_nm2": 4.17, "r²SCAN": {"site_without_the_guest": {"neighbours": "12 Cu at a mean 2.53 Å", "Voronoi_volume_A3": 11.5}, "guest_to_neighbours_A": {"Cu": [2.62, 2.62, 2.62, 2.62, 2.62, 2.63, 2.64, 2.65, 2.66, 2.69, 2.7, 2.72]}, "guest_Voronoi_volume_A3": 13.1, "largest_move_of_the_host_A": 0.34, "guest_Bader_charge_e": 1.51, "guest_Hirshfeld_moment_muB": 0.0, "segregation_energy_eV": -0.21}}, {"form": "in place of Cu, 3.3 Å from the plane", "such_places_per_nm2": 4.17, "r²SCAN": {"site_without_the_guest": {"neighbours": "12 Cu at a mean 2.53 Å", "Voronoi_volume_A3": 11.5}, "guest_to_neighbours_A": {"Cu": [2.6, 2.62, 2.62, 2.62, 2.63, 2.63, 2.64, 2.65, 2.67, 2.68, 2.71, 2.71]}, "guest_Voronoi_volume_A3": 13.1, "largest_move_of_the_host_A": 0.37, "guest_Bader_charge_e": 1.51, "guest_Hirshfeld_moment_muB": 0.0, "segregation_energy_eV": -0.18}}, {"form": "in place of Cu, 3.3 Å from the plane", "such_places_per_nm2": 4.17, "r²SCAN": {"site_without_the_guest": {"neighbours": "12 Cu at a mean 2.53 Å", "Voronoi_volume_A3": 11.5}, "guest_to_neighbours_A": {"Cu": [2.61, 2.61, 2.62, 2.62, 2.62, 2.63, 2.63, 2.63, 2.65, 2.7, 2.7, 2.7]}, "guest_Voronoi_volume_A3": 13.0, "largest_move_of_the_host_A": 0.24, "guest_Bader_charge_e": 1.49, "guest_Hirshfeld_moment_muB": 0.0, "segregation_energy_eV": -0.1}}, {"form": "in place of Cu, 1.1 Å from the plane (the roomiest site)", "such_places_per_nm2": 4.17, "r²SCAN": {"site_without_the_guest": {"neighbours": "9 Cu at a mean 2.55 Å, 3 Al at a mean 2.93 Å and 3 N at a mean 3.48 Å", "Voronoi_volume_A3": 12.8}, "guest_off_that_site_A": 0.42, "guest_to_neighbours_A": {"Cu": [2.58, 2.6, 2.62, 2.63, 2.65, 2.66, 2.66, 2.68, 2.7], "Al": [2.89, 2.92, 3.4, 3.56], "N": [2.97]}, "guest_Voronoi_volume_A3": 14.2, "largest_move_of_the_host_A": 0.48, "guest_Bader_charge_e": 1.38, "guest_Hirshfeld_moment_muB": 0.0, "segregation_energy_eV": -0.07}}, {"form": "in place of Cu, 3.3 Å from the plane (the tightest site)", "such_places_per_nm2": 4.17, "r²SCAN": {"site_without_the_guest": {"neighbours": "12 Cu at a mean 2.52 Å", "Voronoi_volume_A3": 11.4}, "guest_to_neighbours_A": {"Cu": [2.61, 2.62, 2.62, 2.62, 2.63, 2.63, 2.63, 2.63, 2.64, 2.66, 2.66, 2.66]}, "guest_Voronoi_volume_A3": 12.9, "largest_move_of_the_host_A": 0.3, "guest_Bader_charge_e": 1.48, "guest_Hirshfeld_moment_muB": 0.0, "segregation_energy_eV": 0.06}}], "lowest_form": {"segregation_energy_eV": {"r²SCAN": -0.48, "PBEsol": -0.4, "RPBE": -0.42}, "agreement": "The methods agree on the sign. In r²SCAN, PBEsol and RPBE the interface binds the guest. They span 0.08 eV, or 17% of the largest."}, "cohesion": {"method": "The cell is parted between its two materials by 13 Å of vacuum, with a dipole correction, and relaxed. The change in the work of separation is the guest's energy on the faces less that in its lowest form at the interface (Rice and Wang's measure), so a positive one strengthens it and a negative one embrittles it. This is ideal brittle parting, with no plasticity, and it matters only as far as the guest gathers there. r²SCAN relaxed 4 of the potential's forms on the faces. The two materials stay joined at the cell's second interface.", "lab_check": "This sort missed its lab check, of the sign of a guest's effect on adhesion. With the guest in the lowest form that counted on either face, r²SCAN (in some cases r²SCAN+rVV10) had the right sign in 12 of 13 cases where it lowers a measured adhesion, and in 6 of 11 where it raises one (3 of 11 before we found values on oxides' faces unsound, and stopped counting them). With the guest kept on the wire's face those were 9 of 13 and 9 of 11. Most of the measurements are loose, and a bare face can be far more reactive than a real one.", "doubts": ["Some of these results are doubtful; see the notes after them."], "with_the_guest_on_the_face_of_the_wire": {"form": "in place of Cu, 0.4 Å beyond the outermost plane of the face of Cu", "r²SCAN": {"site_without_the_guest": {"neighbours": "9 Cu at a mean 2.52 Å"}, "guest_off_that_site_A": 0.44, "guest_to_neighbours_A": {"Cu": [2.64, 2.64, 2.64, 2.64, 2.64, 2.64, 2.83, 2.84, 2.84]}, "largest_move_of_the_host_A": 0.1, "guest_Bader_charge_e": 1.45, "guest_Hirshfeld_moment_muB": 0.0, "change_in_work_function_eV": -0.4, "segregation_energy_eV": -0.37}, "PBEsol": {"guest_Hirshfeld_moment_muB": 0.0}, "RPBE": {"guest_Hirshfeld_moment_muB": 0.0}, "change_in_work_of_separation_eV_per_guest": {"r²SCAN": 0.11, "PBEsol": 0.09}, "at_this_coverage": {"r²SCAN": {"J_m2": 0.02, "percent_of_the_clean_work": 0.8}}}, "with_the_guest_on_the_face_of_the_other_material": {"form": "added, 2.2 Å beyond the outermost plane of the face of AlN", "r²SCAN": {"guest_to_neighbours_A": {"Al": [2.74, 2.84, 2.84], "N": [3.01]}, "largest_move_of_the_host_A": 0.25, "guest_Bader_charge_e": -0.24, "guest_Hirshfeld_moment_muB": 0.0, "change_in_work_function_eV": -1.76, "segregation_energy_eV": 1.03}, "PBEsol": {"guest_Hirshfeld_moment_muB": 0.88}, "RPBE": {"guest_Hirshfeld_moment_muB": 0.0}, "change_in_work_of_separation_eV_per_guest": {"r²SCAN": 1.5, "PBEsol": 1.69, "RPBE": 1.57}, "at_this_coverage": {"r²SCAN": {"J_m2": 0.33, "percent_of_the_clean_work": 10.6}}, "agreement": "The methods agree on the sign. In r²SCAN, PBEsol and RPBE it raises the work of this parting, which isn't the easiest. They span 0.19 eV, or 11% of the largest."}, "notes_on_the_results": {"doubts": ["In r²SCAN, PBEsol and RPBE, on the faces, the cell without the guest is magnetic, and the guest can change its moments.", "The clean Cu parts more easily within itself, so this isn't where the joint would break, and its own atoms may also gain by staying on the other face."]}}, "structure": {"about": "The lowest form at the interface, relaxed in r²SCAN, in Å, from the guest outwards. The interface is normal to z.", "cell": [[8.849, 2.19, 0.0], [-6.321, 6.569, 0.0], [0.0, 0.0, 24.834]], "atoms": "Zr 0.00 0.00 0.00; Cu 2.61 0.03 -0.03; Cu 1.25 2.29 -0.06; Cu 1.28 -2.30 -0.04; Cu -1.41 2.23 0.05; Cu 1.23 0.72 -2.24; Cu -1.31 -2.31 -0.06; Cu -2.66 -0.04 0.04; Cu -1.38 0.71 -2.19; Cu -0.07 -1.53 -2.21; N 0.18 0.12 2.78; Al -1.57 0.67 2.34; Al 0.64 -1.65 2.33; Al 1.51 1.37 2.27; Cu 2.44 -1.47 -2.14; Cu -0.10 2.85 -2.13; Cu -2.58 -1.48 -2.12; Al -2.31 -2.27 2.30; N -2.76 -0.59 2.99; N -0.65 -2.81 2.99; Al -0.63 3.54 2.30; N -1.91 2.36 3.00; N 2.33 -2.04 2.98; Cu 3.72 -2.18 -0.02; Al 3.58 -0.83 2.28; N 1.05 3.05 2.96; Cu 2.45 2.89 -2.21; Cu 3.74 0.70 -2.18; Cu -3.84 2.12 -0.12; N 3.17 0.87 2.96; Cu 1.20 -3.68 -2.21; Cu -2.61 2.91 -2.15; Cu -0.10 1.42 -4.24; Cu 1.17 -0.78 -4.25; Cu -3.87 0.69 -2.18; Cu -1.36 -3.70 -2.19; Cu -1.36 -0.77 -4.23; Al 0.21 0.14 4.79; Al -4.42 -0.10 2.30; Cu 5.06 -0.03 -0.02; Al -3.57 2.85 2.30; Cu 2.46 1.42 -4.27; Cu -5.14 0.00 -0.13; Cu -2.64 1.44 -4.25; Cu -0.11 -2.99 -4.26; Cu 4.97 -1.48 -2.15; Al -2.74 -0.59 4.87; Al -0.63 -2.78 4.87; Cu 3.70 -0.77 -4.21; N -1.46 0.63 5.44; Cu 1.16 3.60 -4.24; N 0.64 -1.55 5.44; Cu 2.43 -2.95 -4.23; Cu -1.36 3.61 -4.21; Al -1.89 2.35 4.88; Al 2.34 -2.04 4.87; Cu -2.63 -2.96 -4.22; Cu -3.88 -0.77 -4.22; N 1.47 1.34 5.44; Al 1.06 3.06 4.86; Al 3.17 0.87 4.85; N -4.84 1.61 2.94; N 5.28 -1.31 2.94; Cu -0.11 -0.06 -6.30; N -2.32 -2.29 5.48; N -0.62 3.56 5.47; N 3.60 -0.82 5.47; Cu 6.24 -2.24 -0.09; Cu -6.35 2.19 -0.18; Cu 2.42 -0.06 -6.29; Cu 1.15 2.14 -6.30; Cu -1.38 2.14 -6.28; Cu 1.15 -2.25 -6.30; Cu -2.64 -0.05 -6.29; Cu -1.38 -2.25 -6.29; Cu -5.15 1.42 -4.25; Al -4.83 1.61 4.85; N -4.42 -0.09 5.48; N -3.58 2.82 5.48; Al -6.54 2.07 2.32; Al 5.28 -1.31 4.84; Al -1.45 0.64 7.35; Al 0.65 -1.54 7.36; Cu 3.68 -2.24 -6.28; Al 1.49 1.36 7.35; Cu -3.92 2.14 -6.30; N 0.22 0.15 7.98; Cu 4.94 -0.05 -6.28; Al -2.30 -2.28 7.37; Cu -5.16 -0.05 -6.31; Al -0.61 3.56 7.37; Al 3.60 -0.82 7.36; N -0.61 -2.76 7.95; N -2.71 -0.57 7.98; Cu 1.14 0.67 -8.35; Cu -1.40 0.67 -8.34; Cu -0.13 -1.53 -8.35; N -1.87 2.34 7.98; N 2.34 -2.03 7.98; N 1.07 3.06 7.95; Al -4.41 -0.09 7.37; N 3.17 0.88 7.98; Al -3.56 2.83 7.38; N -6.52 2.08 5.47; Cu 2.39 -1.52 -8.35; Cu -0.13 2.86 -8.35; Cu -2.67 -1.53 -8.34; Cu 6.20 -2.24 -6.29; Cu 3.66 0.67 -8.34; Cu 2.40 2.86 -8.38; Cu -2.67 2.87 -8.34; Cu 1.12 -3.71 -8.37; Cu -1.40 -3.72 -8.36; Cu -3.93 0.67 -8.36; Cu -6.44 2.12 -6.32; N -4.82 1.61 7.96; N 5.28 -1.30 7.99; Cu 4.92 -1.52 -8.35; Al 0.24 0.16 9.88; Al -6.51 2.10 7.37; Al -0.60 -2.76 9.86; Al -2.70 -0.57 9.88; Al -1.87 2.35 9.88; Al 2.35 -2.03 9.88; Al 1.08 3.08 9.86; Al 3.19 0.89 9.88; Cu -0.13 1.39 -10.38; Cu 1.11 -0.78 -10.41; Cu -1.43 -0.82 -10.37; N 0.67 -1.54 10.46; N 1.50 1.38 10.47; N -1.44 0.65 10.57; Cu 2.42 1.39 -10.43; Cu -2.70 1.41 -10.38; Cu -0.18 -2.99 -10.46; N -2.28 -2.27 10.47; Cu 3.64 -0.80 -10.40; N -0.60 3.57 10.46; Cu 2.34 -2.95 -10.43; Al -4.82 1.62 9.86; Cu -1.44 3.57 -10.41; Cu 1.12 3.56 -10.45; Cu -3.93 -0.81 -10.41; N 3.61 -0.81 10.55; Al 5.30 -1.30 9.88; N -4.39 -0.08 10.46; N -3.55 2.83 10.47; Cu -5.20 1.41 -10.46; Cu 6.15 -0.85 -10.42; Cu -0.25 -0.11 -12.39; N -6.50 2.11 10.39; Cu 0.97 -2.19 12.35; Cu 1.18 1.98 12.37; Cu 2.38 -0.11 12.36; Cu -1.38 2.06 -12.39; Cu -2.69 -0.01 -12.39; Cu -1.61 -2.29 12.37; Cu 3.62 -2.23 12.36; Cu -3.91 2.26 12.37; Cu 4.84 -0.09 12.36; Cu -5.10 -0.02 12.35; Cu 6.13 -2.42 12.35; Cu -6.50 2.11 12.35"}, "run_times": ["relaxations with the learned potential PET-MAD, which propose the guest's sites, 3 runs (108 to 163 atoms): 88 to 401 s each on 16 vCPUs (AMD EPYC).", "r²SCAN relaxation, 16 runs (108 to 163 atoms): 95 to 806 s each on 8 vCPUs (AMD EPYC, Intel Xeon).", "r²SCAN single point, with a search for lower electronic states, in the DFT code (108 atoms): 36 s on one H200.", "r²SCAN single point, with a search for lower electronic states, in the DFT code, 10 runs (108 to 163 atoms): 699 to 1,347 s each on 16 vCPUs (AMD EPYC 9755, Intel Xeon).", "PBEsol stresses of the perfect crystal, for its lattice, in the DFT code (1 atoms): 4 s on 16 vCPUs (AMD EPYC).", "PBEsol single point, with a search for lower electronic states, in the DFT code, 3 runs (108 to 163 atoms): 367 to 1,280 s each on 16 vCPUs (AMD EPYC, Intel Xeon).", "PBEsol single point, with a search for lower electronic states, in the DFT code (108 atoms): 22 s on one H200.", "RPBE stresses of the perfect crystal, for its lattice, in the DFT code (1 atoms): 5 s on 16 vCPUs (AMD EPYC).", "RPBE single point, with a search for lower electronic states, in the DFT code, 3 runs (108 to 163 atoms): 314 to 854 s each on 16 vCPUs (AMD EPYC, Intel Xeon).", "RPBE single point, with a search for lower electronic states, in the DFT code, 4 runs (108 to 164 atoms): 30 to 121 s each on one H100.", "r²SCAN relaxation, 3 runs (163 atoms): 31 to 63 s each on one H100.", "r²SCAN relaxation, 4 runs (163 to 164 atoms): 1,238 to 3,728 s each on 16 vCPUs (AMD EPYC, Intel Xeon).", "r²SCAN single point, with a search for lower electronic states, in the DFT code, 4 runs (163 to 164 atoms): 97 to 175 s each on one H100.", "PBEsol single point, with a search for lower electronic states, in the DFT code, 3 runs (163 to 164 atoms): 72 to 93 s each on one H100."]}